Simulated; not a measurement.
{"formula": "Cu2HgS", "space_group": "I-42d", "property": "orbital make-up of the electronic states", "method": {"name": "r²SCAN, with Löwdin's projections of the states", "program": "our DFT code", "known_error": "In our tests on 61 crystals, our DFT code and VASP agreed within 0.05 eV on a centre and 1 point on a share nine times in ten, but another choice of orbitals often changes a share by 10 to 60% of itself, and typically moves a centre by 0.1 eV, or by 0.3 for an early metal's d and 0.7 for a metal's p."}, "notes": ["Our DFT code projects the states on free atoms' orbitals, made orthogonal by Löwdin's method, and our own script averages over energy, so counts and shares are approximate.", "A shell's centre is the mean energy of the middle 80% of its filled states, over all its element's atoms, and its marks are the means around their 10% and 90% points. Its count includes its share of the bonds, so a formally empty shell has one too.", "Energies are from the valence-band top, and states are counted down to −12 eV, or −17 for Hg 5d and S 3p. A shell may have gaps between its marks, so its centre is a mean and needn't be a level. Weight in a distant band can pull a mark far out, and the centre too.", "The shares of the highest filled and the lowest empty state are means over any states that are degenerate with them. Those within 0.3 eV can differ, since a flatter band nearby can outweigh that state.", "These states are calculated without spin–orbit coupling, which would split Hg 5d.", "The remaining notes are on the crystal's structure and ground state.", "r²SCAN puts Cu's and Ag's filled d levels too high, so such a compound's gap is typically 0.6 to 1.1 eV too narrow, and can close."], "caution": "Some of these results are doubtful; see the notes after them.", "values": {"filled_shells": {"Cu 3d": {"electrons_per_atom": 9.7, "centre_eV": -2.27, "lower_mark_eV": -3.9, "upper_mark_eV": -1.3}, "Hg 5d": {"electrons_per_atom": 10.0, "centre_eV": -6.58, "lower_mark_eV": -6.8, "upper_mark_eV": -6.3}, "S 3p": {"electrons_per_atom": 5.0, "centre_eV": -4.24, "lower_mark_eV": -6.3, "upper_mark_eV": -0.9}}, "shares_within_0.3_eV_of_the_valence_band_top_percent": {"Cu 3d": 42, "S 3p": 30, "the rest": 28}, "shares_within_0.3_eV_of_the_conduction_band_bottom_percent": {"Cu 3d": 15, "S 3p": 11, "the rest": 74}, "shares_of_the_highest_filled_state_percent": {"Cu 3d": 39, "S 3p": 35, "the rest": 25}, "shares_of_the_lowest_empty_state_percent": {"Cu 3d": 17, "S 3p": 9, "the rest": 74}}, "structure": {"cell": {"a": 5.258, "c": 12.357}, "sites": [["Cu", "8d", 0.3635, 0.25, 0.125], ["Hg", "4a", 0, 0, 0], ["S", "4b", 0, 0, 0.5]], "relaxed_in": "r²SCAN", "starting_structure": "a calculated one from the Alexandria database"}, "ground_state": {"method": "r²SCAN", "program": "our DFT code", "energy_above_hull_meV_per_atom": 74, "magnetic_order": "none"}, "notes_on_the_results": {"notes": ["The rest of the states lies in shells that aren't named, such as most elements' outer s, or in no orbital, as between the atoms. At the conduction-band bottom it is so large that the named shells are a poor description. Most metals' empty p shells aren't projected on, so their neighbours' counts and shares take in part of that weight."]}, "run_times": {"this_property": ["Our DFT code, r²SCAN single point with density of states (8 atoms, 5×5×5 k-mesh, 12×12×12 k-mesh for the density of states): 31 s on 16 vCPUs (Intel Xeon)."]}}